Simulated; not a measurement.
{"film": "amorphous In–Ga–Sn oxide (In:Ga:Sn = 4:1:1)", "defect": "a proton", "series": "Protons in whole cells of amorphous oxides, from film to film", "method": "Plane-wave PAW DFT in our DFT code, at the one k-point (¼, ¼, ¼) and at the film's own fixed lattice. r²SCAN found the structures, with the middle of a smooth cutoff at 330 eV in the searches and then at 540 eV. HSE06, DD-PBE0 and HISS are single points at those structures, at 510 eV. DD-PBE0 has 1/ε∞ = 0.254 of exact exchange, by the film's calculated ε∞, and HISS is a double range-separated hybrid. An even number of electrons was relaxed without spin, and then tested for a lower magnetic state in r²SCAN, but not in the hybrids. \"HSE06, relaxed\" has each structure converged again in HSE06. The search alone was at the k-point (½, ½, ½). A site is named by the metals about its O in the perfect film. The proton was relaxed from three starts on every O, and from more on the lower ones, with no anneal of the film. The hydride was relaxed in holes throughout the cell, and again about the lowest. A minimum or a hop wasn't kept if its atoms that move over 0.5 Å are 20 or more, and form a chain across the cell, and so join their own images. A glass can relax for good when it's disturbed. So at low or limiting minima the defect was undone and the film relaxed, and any gain of over 0.05 eV was added back there, and at each minimum that is nearer to that film than to the first. That test can miss a gain, so a low site may still owe some of its depth to one. It can also find a gain that a form hadn't taken, which puts that form too high. At −1, H was also searched throughout the cell as a hydroxyl beside two electrons that metals trap, mostly by drawing two metals together as the O between them made way, or by making room for a lone pair on any Sn, Sb or Ge. That search was at (¼, ¼, ¼), and passed over any form whose undoing left the glass itself lower. Each such form has its own correction for images. It had no hops, so how fast it arises is unknown. The table's energies are r²SCAN single points at 540 eV on the search's structures. An O's lowest minimum may also be one that the search for hops came upon, and the low sites were searched hardest. The cell's lowest were relaxed again at 540 eV. A formation energy has the Fermi level at the same method's conduction edge, with the atoms at rest, counts O from ½O₂ and H from ½H₂, and has Kumagai and Oba's correction for a charge's images, as the mean over the cell's converged structures at that charge. The level is the Fermi level at which the lowest forms that were found at the two charges tie, wherever they lie in the cell. It's counted from that edge, so one in the gap is negative. Lengths, charges and harmonic wavenumbers are r²SCAN's. A metal counts as bonded to O and to H within 2.65 and 2.45 Å for In, 2.35 and 2.2 Å for Ga and 2.6 and 2.35 Å for Sn. A bond to O is broken or made if it passes that by 0.15 Å on both sides.", "film's_making": "The film is modelled by 6 cubic and periodic cells of 155 atoms, with no surface and no hydrogen of their own. They're fully oxidised (In at +3, Ga at +3, Sn at +4), so no cation dopes them, and they have no carriers. A learned potential cooled each from a melt, at 30 K/ps from 1,900 to 700 K, at no pressure. Its cations began mixed at random, and cells so small can't show whether they would separate. r²SCAN relaxed the cells to zero pressure, though a cube keeps a shear stress, mostly of 1 to 2 GPa, and aged them: it put a vacancy (neutral, and +2) or a proton at each O, or a hydride beside each metal atom, relaxed, undid that and relaxed again, and kept forms that were over 0.04 eV lower with no O–O or metal–metal bond. A wider search can still find lower ones. A sputtered or ALD film isn't made so, and its structure may differ.", "known_errors": "The following tests are of the same methods in amorphous In–Ga–Zn oxides, and not in this film. In six cells of different compositions, r²SCAN's search for the proton went on with more starts at every O and about 70% more hops, which lowered the lowest site in one, by 0.06 eV. An anneal by a learned potential, of 32 ps at up to 900 K, then led to a deeper site in two, by 0.12 and 0.18 eV (9 and 15% of the long-range barrier), or in all six, by up to 0.5, if changes that span the cell count. None of those cells was of lowered density. Some of a site's depth in a hybrid may be a gain of the film's that r²SCAN lacks. The remaining tests were of defects at single sites in such films. Forms in five compositions were relaxed again in cells eight times as large, in r²SCAN at the lower cutoff and with no new search. Some bare vacancies then gave their electrons to the band, and fell by 0.4 to 1.5 eV (30% of r²SCAN's gap or more), so the small cell can hold forms that a film wouldn't. They were all three neutral ones whose filled level lay within 0.3 eV of the conduction edge, three of 13 from there to 0.7, and seven of nine at +1 within 0.6, but none of 13 deeper forms. With electrons kept at the defect, 39 levels moved by 0.05 eV (root mean square; 4% of that gap), and 81 formation energies by 0.06, but 20 others, in which more than five atoms move over 0.5 Å, by 0.18 (15%). At the same structures, 16 r²SCAN levels differed in VASP by 0.04 eV, and 40 formation energies by 0.07 (root mean squares; 3 and 5% of the gap). From each method's conduction edge, 29 levels lay on average 0.57 eV higher in r²SCAN than in the RPA with G₀W₀'s edge, and 0.40 higher in HSE06 (19 and 14% of G₀W₀'s gap). DD-PBE0's and HISS's differed from the RPA's by 2 and 5% of it (root mean squares), though their gaps are 17% wider. Those tests were made before the hydroxyl was searched at −1. With about twice the starts its energy stayed within 0.05 eV at 17 of 24 sites, fell at six, by up to 0.3 eV (about 25% of r²SCAN's gap), and rose at one, by 0.4. A site then also starts from the whole cell's other minima, which lowered about one in eight, by a median of 0.3 eV and up to 1.2. Others may be missed by as much. In cells eight times as large, 20 forms with two electrons trapped beside one H were relaxed again too. Five of the nine whose filled level lay over r²SCAN's conduction edge or within 0.3 eV of it gave them to the band, but none of 11 deeper ones. With their electrons kept, their levels moved by 0.05 eV (root mean square; 3% of r²SCAN's gap). With the hydroxyl, 13 r²SCAN levels differed in VASP by 0.02 eV (2% of the gap), and 11 lay on average 0.57 eV over the RPA's, HSE06's 0.36 over, DD-PBE0's 0.04 under and HISS's 0.06 over (19, 12, 1 and 2% of G₀W₀'s gap). The correction for images puts its whole charge at the H, which by a model of two point charges lowers its level by about 0.02 eV.", "lab_check": "Nothing that this method gives for defects in this film has been checked against measurements. Against six measured amorphous oxides with Sn or Mg, HSE06's gaps were on average 31% too narrow, and HISS's and DD-PBE0's 12 and 15% off (root mean squares). What follows is of the same method in oxides of In, Ga and Zn alone. We found no measured thermodynamic level or formation energy of this defect in an amorphous film, so those and their trends with composition are unchecked. r²SCAN and HSE06 make H a shallow donor in crystalline ZnO, In₂O₃ and β-Ga₂O₃, as H or muonium is observed to be, while DD-PBE0 and HISS put its (+1/−1) level 0.3 eV under β-Ga₂O₃'s conduction edge. In dense amorphous InGaZnO₄ each method makes the lowest H⁺ stabler than the lowest H⁻ up to the conduction edge, in all eight cells, and in HSE06 no neutral atom was stable at any of 58 sites, as measured carriers and muons imply. A hydroxyl beside two trapped electrons, which was searched after that check, is stabler than the cell's lowest H⁺ at the edge in one of them in DD-PBE0 and HISS, and in none in r²SCAN or HSE06. With no bar set, H⁻'s filled level there (at the 50 or so sites where it stood out from the valence band) was on average 27% shallower in HSE06 than a measured state that grows with H but may be OH's, and 3 to 6% deeper in HISS and DD-PBE0. Five of hydrogen's harmonic wavenumbers in crystalline ZnO and In₂O₃ were 5.3% from measured ones in r²SCAN (root mean square, with the stretches' anharmonicity taken out), which just misses our bar of 5%. HSE06's gap of amorphous InGaZnO₄ is 21% under measured ones, and DD-PBE0's and HISS's are 8 to 9% over.", "cell": {"name": "cell 3", "atoms": "In40 Ga10 Sn10 O95", "side_Å": 12.5, "film's_density_g/cm³": 6.61, "defects_per_cm³": "5e+20"}, "table_in_r²SCAN": {"columns": "the O and its metals; and at its lowest minimum, H's distances to that O and to the next in Å, the furthest move of an atom of the film in Å, and the energy. Energies are in eV, over the table's lowest.", "rows": ["60 In3Sn 0.986 1.81 1.9 0.54", "61 In2Sn2 0.982 1.94 1.0 1.01", "62 In3Sn 1.009 1.61 0.6 1.56", "63 In3Sn 1.003 1.66 0.8 0.51", "64 In2Sn 0.978 2.25 0.2 0.64", "65 InGa3 1.024 1.50 0.6 0.99", "66 In3Ga 0.980 2.11 1.1 1.49", "67 In2Ga 0.969 2.32 0.3 1.23", "68 In3Ga 0.977 1.93 0.6 1.58", "69 In3Sn 1.026 1.52 0.3 0.89", "70 In4 0.979 2.16 0.8 0.20", "71 In2Sn 0.975 2.29 0.9 0.04", "72 InGaSn 0.982 1.80 0.4 0.79", "73 In2Ga2 1.041 1.43 1.3 0.51", "74 In4 0.975 2.21 0.8 0.90", "75 In3Ga 1.004 1.58 0.6 0.67", "77 In3Sn 0.995 1.79 0.7 0.62", "78 In2Ga2 1.018 1.57 0.7 1.12", "79 In2Sn 0.987 2.02 0.5 0.82", "80 In3Sn 0.998 1.66 0.9 0.42", "81 In2GaSn 1.038 1.46 0.6 0.68", "82 In2Sn 0.982 2.08 0.8 0.98", "83 In4 1.009 1.65 0.9 1.00", "84 In3Ga 0.989 1.77 0.5 0.67", "85 In3Sn 0.972 2.11 0.9 0.97", "86 In3Sn 1.125 1.27 0.9 0.11", "87 In2Sn 1.007 1.64 1.0 0.71", "88 In2Ga2 0.972 2.34 0.7 0.93", "89 In2Sn 1.012 1.65 0.9 0.55", "90 InSn2 0.981 2.16 0.8 0.79", "91 In3Ga 1.028 1.48 1.2 0.87", "92 In2Ga2 1.034 1.47 0.6 1.68", "93 InGaSn2 0.973 2.08 0.5 0.86", "94 InGaSn2 0.971 2.00 0.4 0.62", "95 In4 0.978 2.29 1.0 0.88", "96 In3Ga 0.991 1.72 0.4 1.01", "97 In3 1.040 1.47 0.3 0.52", "98 In2Ga 0.993 1.67 0.6 0.00", "99 In4 0.993 1.68 1.1 0.89", "100 In2Ga 0.995 1.69 0.9 0.40", "101 InGaSn 0.983 1.76 0.9 0.30", "102 In4 0.989 1.69 0.4 0.38", "103 In4 0.990 1.94 0.6 1.47", "104 In3Sn 1.010 1.57 0.6 0.48", "105 Ga3 1.078 1.45 0.3 0.79", "106 InGa2 0.975 2.05 0.6 1.17", "107 In3Sn 0.981 2.09 0.9 1.40", "108 In3Ga 0.987 1.71 1.1 0.74", "109 In2Sn 0.975 1.92 1.1 0.09", "110 In3Sn 0.984 2.08 0.3 0.71", "111 In2Sn2 1.021 1.51 0.3 1.30", "112 In2Sn 1.024 1.47 0.5 0.36", "113 In2Sn 0.977 1.92 0.6 0.70", "114 In3Sn 0.999 1.69 0.3 1.68", "115 In2Sn2 1.045 1.46 0.3 0.68", "116 In5 0.989 1.83 0.5 1.69", "117 InGaSn 0.990 1.71 0.8 0.85", "118 In2Ga2 0.992 1.67 1.2 0.85", "119 In4 0.997 1.70 1.0 0.54", "120 In3Sn 0.988 1.99 0.4 1.31", "121 In3 1.076 1.34 0.5 0.43", "122 InGaSn2 1.050 1.40 0.9 0.08", "123 In4 0.976 1.97 0.8 0.33", "124 In2Sn 1.049 1.40 0.9 0.64", "125 In2Sn 0.966 2.24 0.4 0.65", "126 InGaSn 1.010 1.65 1.1 1.17", "127 In3 0.973 2.53 0.4 0.45", "128 InGa3 0.970 2.14 1.0 0.68", "129 In2Sn 1.057 1.36 0.5 0.40", "130 In2Sn 0.969 2.23 0.8 0.48", "131 InGaSn 0.971 2.00 1.1 0.30", "132 In2GaSn 0.971 2.10 1.3 0.67", "133 InGa2 0.981 2.07 1.4 0.62", "134 In3Sn 0.976 1.94 1.4 1.12", "135 InGa2 0.976 2.35 0.2 1.22", "136 In3Ga 0.980 1.85 0.9 1.14", "137 In2Ga 0.988 1.77 0.6 0.48", "138 InGaSn 1.022 1.46 0.3 0.31", "139 In4 1.006 1.60 0.7 0.73", "140 In2Sn 0.983 1.87 0.3 0.26", "141 In2Sn 0.993 1.73 0.5 0.68", "142 In2Sn 0.994 1.71 0.5 0.43", "143 In2GaSn 1.023 1.58 1.1 1.59", "144 In2Sn 0.995 1.77 0.3 0.52", "145 In4 0.979 1.93 0.4 1.48", "146 In2Ga 1.053 1.46 0.3 1.09", "147 In3Sn 1.002 1.69 0.8 1.18", "148 In4 0.999 1.61 0.8 0.64", "149 In3Sn 1.050 1.47 0.6 0.96", "150 In3 0.989 1.80 0.5 0.65", "151 In3 0.982 1.80 0.4 0.78", "152 InSn2 0.974 1.95 1.1 0.89", "153 In3Ga 0.997 1.67 0.9 0.72", "154 In2Sn2 1.001 1.62 0.7 1.32"], "mean_eV": 0.79, "standard_deviation_eV": 0.4, "mean_by_metals_eV": {"InGaSn2": "0.52 at 3 sites", "In2Sn": "0.53 at 17 sites", "In3": "0.57 at 5 sites", "InGaSn": "0.62 at 6 sites", "In2Ga": "0.64 at 5 sites", "In4": "0.79 at 12 sites", "In3Sn": "0.90 at 16 sites", "In2GaSn": "0.98 at 3 sites", "In3Ga": "0.99 at 9 sites", "InGa2": "1.00 at 3 sites", "In2Ga2": "1.02 at 5 sites", "In2Sn2": "1.08 at 4 sites"}}, "O_on_which_no_minimum_was_kept": {"In3Sn": 1}, "cell's_gap_eV": {"r²SCAN": 1.24, "HSE06": 2.2, "DD-PBE0": 2.93, "HISS": 3.17, "HSE06, relaxed": 2.28}, "lowest_at_charge_+1": [{"site": "O 98 (In2Ga)", "its_metals_in_the_perfect_film_(and_how_many_O_each_has)": "Ga at 1.89 Å (5 O), In at 2.07 Å (6 O), In at 2.13 Å (6 O)", "hydrogen_is": "a hydroxyl", "hydrogen": [{"nearest_O_Å": 0.994, "next_O_Å": 1.66, "between_those_O_Å": 2.61, "nearest_O's_metals": "Ga at 2.03 Å (5 O), In at 2.11 Å (6 O), In at 2.19 Å (7 O)", "Bader_charge_e": 0.63}], "H's_wavenumbers_cm⁻¹": [3094, 1116, 948], "film's_change": {"furthest_move": "In by 0.59 Å", "move_over_0.5_Å": "1 In", "bonds_broken": "3 In–O", "bonds_made": "1 In–O"}, "atoms_within_3.5_Å_xyz": "H 0.00 0.00 0.00; O -0.78 0.55 0.26; O 1.11 -0.78 -0.96; O 0.48 -0.92 2.11; In -1.21 0.36 2.32; In 1.98 1.07 -1.38; Sn -0.16 -1.99 -1.85; In -2.62 -0.13 -0.72; O -1.66 -2.11 -0.54; Ga -1.00 2.55 -0.03; O 0.79 2.65 -0.63; O -1.32 -0.50 -2.64; In 2.31 0.10 1.97; O 1.38 1.97 1.95; O 3.24 0.06 -0.01; O -2.43 1.97 -1.10; O 0.77 -3.32 -0.50", "formation_energy_eV": {"r²SCAN": -1.51, "HSE06": -1.52, "DD-PBE0": -1.21, "HISS": -1.31, "HSE06, relaxed": -1.45}}, {"site": "O 98 (In2Ga)", "its_metals_in_the_perfect_film_(and_how_many_O_each_has)": "Ga at 1.89 Å (5 O), In at 2.07 Å (6 O), In at 2.13 Å (6 O)", "hydrogen_is": "a hydroxyl", "hydrogen": [{"nearest_O_Å": 0.999, "next_O_Å": 1.62, "between_those_O_Å": 2.59, "nearest_O's_metals": "Ga at 2.01 Å (5 O), In at 2.11 Å (6 O), In at 2.21 Å (7 O)", "Bader_charge_e": 0.63}], "H's_wavenumbers_cm⁻¹": [2990, 1139, 995], "film's_change": {"furthest_move": "O by 0.40 Å", "bonds_broken": "1 In–O"}, "atoms_within_3.5_Å_xyz": "H 0.00 0.00 0.00; O -0.78 0.55 0.29; O 1.08 -0.80 -0.91; O 0.41 -1.06 2.12; In 1.98 1.02 -1.36; In -1.24 0.37 2.34; Sn -0.19 -2.05 -1.76; O -1.68 -2.08 -0.44; Ga -1.00 2.52 -0.01; In -2.63 -0.15 -0.70; O 0.79 2.60 -0.60; O -1.33 -0.56 -2.61; In 2.29 0.01 1.99; O 1.37 1.88 1.99; O 3.23 -0.01 0.02; In -0.99 -2.86 1.35; O -2.48 1.94 -1.03; O 0.74 -3.31 -0.39", "formation_energy_eV": {"r²SCAN": -1.49, "HSE06": -1.4, "DD-PBE0": -1.09, "HISS": -1.09, "HSE06, relaxed": -1.45}, "notes": ["Converging it again in HSE06 moved an atom by 0.7 Å, to the same structure as another site, so the two count once in relaxed HSE06."]}], "lowest_H⁻_at_charge_−1,_from_150_starts": [{"hydrogen_is": "H on metal", "hydrogen": [{"nearest_O_Å": 2.401, "its_metals": "In at 1.78 Å (5 O)", "Bader_charge_e": -0.42}], "H's_wavenumbers_cm⁻¹": [1560, 778, 583], "film's_change": {"furthest_move": "O by 1.15 Å", "move_over_0.5_Å": "2 O", "bonds_broken": "2 In–O", "bonds_made": "1 Ga–O"}, "atoms_within_3.5_Å_xyz": "H 0.00 0.00 0.00; In 0.11 1.54 -0.89; O 1.03 -2.04 -0.74; Ga -1.88 0.70 1.43; O -2.56 0.43 -0.29; O -0.80 2.29 0.99; O 1.29 0.49 -2.41; Sn -0.61 -2.70 0.33; O -1.99 -1.32 1.63; Sn 0.34 -1.31 -2.57; O -1.50 -2.17 -1.43; O 2.19 2.02 0.51; O 1.72 0.45 2.62; O -0.88 0.52 3.03; O -1.39 -0.19 -2.96; In 0.85 2.41 2.33; O 0.24 -2.68 2.18; Ga -2.87 -0.77 -1.79", "formation_energy_eV": {"r²SCAN": 1.35, "HSE06": 1.21, "DD-PBE0": 0.88, "HISS": 0.76, "HSE06, relaxed": 1.16}}, {"hydrogen_is": "H on metal", "hydrogen": [{"nearest_O_Å": 2.452, "its_metals": "Ga at 1.58 Å (4 O), In at 2.24 Å (6 O)", "Bader_charge_e": -0.44}], "H's_wavenumbers_cm⁻¹": [1842, 965, 586], "film's_change": {"furthest_move": "O by 0.60 Å", "move_over_0.5_Å": "1 O", "bonds_broken": "1 In–O"}, "atoms_within_3.5_Å_xyz": "H 0.00 0.00 0.00; Ga 1.35 -0.83 0.07; In 0.13 2.08 -0.83; O -1.96 1.47 0.08; In -1.22 0.92 1.93; O 2.20 1.02 -0.68; O 0.62 -2.34 0.90; O 0.36 2.30 1.22; O -1.69 -1.09 1.87; O -0.45 1.13 -2.57; O -0.69 -2.34 -1.81; O 2.59 -0.59 1.53; O 2.09 -1.53 -1.67; O 0.07 -0.01 3.32; O -2.94 -0.44 -1.71", "formation_energy_eV": {"r²SCAN": 1.47, "HSE06": 1.42, "DD-PBE0": 1.09, "HISS": 1.03, "HSE06, relaxed": 1.34}}], "level_(+1/−1)_with_H⁻_alone_at_−1,_from_the_conduction_edge_eV": {"r²SCAN": 1.43, "HSE06": 1.37, "DD-PBE0": 1.05, "HISS": 1.04, "HSE06, relaxed": 1.31}, "methods_agree_on_its_sign": true, "lowest_hydroxyls_beside_two_trapped_electrons_at_charge_−1,_from_361_starts": [{"hydrogen_is": "a hydroxyl", "hydrogen": [{"nearest_O_Å": 0.987, "next_O_Å": 1.89, "between_those_O_Å": 2.79, "nearest_O's_metals": "Ga at 1.93 Å (5 O), In at 2.24 Å (6 O), In at 2.27 Å (5 O)", "Bader_charge_e": 0.64}], "trapped_electrons": {"of_the_highest_filled_level": "Sn with 5 O has 25% (and gains 0.93 e), In with 5 O has 8% (and gains 0.15 e)", "closest_of_those_metals": "Sn–In at 3.10 Å, against 3.59 in the perfect film"}, "H's_wavenumbers_cm⁻¹": [3321, 980, 884], "film's_change": {"furthest_move": "O by 2.01 Å", "move_over_0.5_Å": "3 O", "bonds_broken": "2 In–O and 1 Sn–O", "bonds_made": "1 Ga–O"}, "atoms_within_3.5_Å_xyz": "H 0.00 0.00 0.00; O 0.69 0.46 0.53; O -1.71 -0.04 -0.80; O 0.26 -2.02 -1.16; Ga 2.35 -0.53 0.68; O 0.46 1.70 -1.93; In -0.37 1.20 2.39; In 1.28 2.49 -0.23; O -0.85 -0.81 2.57; O 1.49 -1.94 1.52; Sn -2.78 1.30 0.43; In -1.96 -2.02 -1.33; In -1.31 0.70 -2.74; O 3.18 1.27 0.00; O 3.07 -1.21 -1.04; Sn 0.70 -3.38 0.26; O 1.20 2.67 1.85; In 1.63 -1.38 -2.76", "formation_energy_eV": {"r²SCAN": -0.01, "HSE06": -0.18, "DD-PBE0": -0.5, "HISS": -0.5, "HSE06, relaxed": -0.27}, "notes": ["Here, in r²SCAN, the highest filled level lies over the conduction edge or within 0.3 eV of it, so in a larger cell the band may take its electrons.", "The film doesn't go back once this form is undone, but in r²SCAN stays 0.94 eV over where it began, which could hide a gain of its own."]}, {"hydrogen_is": "a hydroxyl", "hydrogen": [{"nearest_O_Å": 0.981, "next_O_Å": 2.01, "between_those_O_Å": 2.9, "nearest_O's_metals": "Ga at 1.90 Å (5 O), In at 2.23 Å (6 O), In at 2.30 Å (5 O)", "Bader_charge_e": 0.63}], "trapped_electrons": {"of_the_highest_filled_level": "Sn with 4 O has 26% (and gains 0.92 e), In with 5 O has 8% (and gains 0.17 e)", "closest_of_those_metals": "Sn–In at 3.09 Å, against 3.69 in the perfect film"}, "H's_wavenumbers_cm⁻¹": [3452, 903, 866], "film's_change": {"furthest_move": "O by 2.90 Å", "move_over_0.5_Å": "4 O", "bonds_broken": "3 In–O and 2 Sn–O", "bonds_made": "2 In–O and 1 Ga–O"}, "atoms_within_3.5_Å_xyz": "H 0.00 0.00 0.00; O 0.70 0.43 0.54; O -1.83 0.05 -0.83; O 0.21 -1.95 -1.17; Ga 2.30 -0.58 0.69; O 0.49 1.60 -1.96; O -1.34 2.14 0.91; In -0.36 1.16 2.44; O 1.22 -1.87 1.57; In 1.12 2.49 -0.21; In -2.00 -1.95 -1.29; In -1.32 0.73 -2.77; Sn -2.04 -1.42 2.19; Sn -3.02 1.45 0.21; O 3.14 1.25 0.01; Sn 0.59 -3.35 0.28; O 3.01 -1.23 -1.05; O -1.67 -2.92 0.67; O 1.25 2.64 1.86; In 1.58 -1.37 -2.77", "formation_energy_eV": {"r²SCAN": 0.29, "HSE06": 0.21, "DD-PBE0": -0.11, "HISS": -0.02, "HSE06, relaxed": 0.08}, "notes": ["Here, in r²SCAN, the highest filled level lies over the conduction edge or within 0.3 eV of it, so in a larger cell the band may take its electrons.", "The film doesn't go back once this form is undone, but in r²SCAN stays 1.85 eV over where it began, which could hide a gain of its own."]}], "that_level_with_the_lower_of_H⁻_and_a_hydroxyl_beside_two_trapped_electrons_eV": {"r²SCAN": 0.75, "HSE06": 0.67, "DD-PBE0": 0.36, "HISS": 0.4, "HSE06, relaxed": 0.59}, "methods_agree_on_that_one's_sign": true, "note_on_it": "In r²SCAN it rests on a shallow trap, whose electrons the band may take in a larger cell.", "notes": ["The defect was undone at 65 minima of charge +1, and the film gained under 0.05 eV at each."], "run_times": ["rough r²SCAN relaxations of a search, in our DFT code, 170 runs (155 to 156 atoms): 56 to 3,486 s each on 4 vCPUs (AMD EPYC, Intel Xeon).", "r²SCAN single points at the search's sites, with the search for lower states, in our DFT code, 5 runs (156 atoms): 14 to 125 s each on one H100.", "r²SCAN relaxation and single point, in our DFT code, 13 runs (155 to 156 atoms): 149 to 649 s each on 8 vCPUs (AMD EPYC, Intel Xeon).", "single points in HSE06, DD-PBE0, HISS, with the search for lower states, in our DFT code, 19 runs (155 to 156 atoms): 39 to 66 s each on one H100.", "HSE06 relaxation and single point, in our DFT code, 11 runs (155 to 156 atoms): 23 to 42 s each on one H100.", "single points in r²SCAN, HSE06, DD-PBE0, HISS, with the search for lower states, in our DFT code (155 atoms): 107 s on one H100.", "single points in HSE06, with the search for lower states, in our DFT code (155 atoms): 37 s on one H100.", "the whole cell's rough r²SCAN force constants, by finite differences, in our DFT code, 15 runs (156 atoms): 119 to 162 s each on one H100.", "r²SCAN saddle search and single point, in our DFT code, 8 runs (156 atoms): 195 to 655 s each on 8 vCPUs (AMD EPYC, Intel Xeon).", "HSE06 saddle search and single point, in our DFT code, 7 runs (156 atoms): 29 to 43 s each on one H100.", "the molecule H₂ in each method, in our DFT code (2 atoms): 42 s on one H200.", "r²SCAN force constants by finite differences, in our DFT code, 10 runs (156 atoms): 210 to 667 s each on 8 vCPUs (AMD EPYC, Intel Xeon)."]}